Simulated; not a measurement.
{"formula": "La2BiAsO6", "space_group": "Cmc2_1", "property": "elastic stiffness", "method": {"name": "r²SCAN, from the stresses under small strains with the atoms relaxed, at 0 K", "program": "dft", "known_error": "In our tests of r²SCAN on semiconductors and insulators without moments, the bulk modulus was typically 6% from the measured one (167 crystals), and the shear modulus 4%, mostly too high (57)."}, "notes": ["The values leave out spin–orbit coupling.", "The remaining notes are on the crystal's structure and ground state.", "With spin–orbit coupling a gap in r²SCAN is usually too narrow, so it needn't be nearer the real one than the gap without."], "caution": "Some of these results are doubtful; see the notes after them.", "structure": {"cell": {"a": 9.346, "b": 11.595, "c": 6.22}, "sites": [["La", "8b", 0.2, 0.1126, 0], ["Bi", "4a", 0, 0.4023, 0.004], ["As", "4a", 0, 0.17, 0.4378], ["O", "4a", 0, 0.0457, 0.2578], ["O", "4a", 0, 0.2281, 0.8979], ["O", "8b", 0.1458, 0.2492, 0.3253], ["O", "8b", 0.1681, 0.4697, 0.7921]], "relaxed_in": "r²SCAN", "starting_structure": "a calculated one from the Open Quantum Materials Database"}, "values": {"bulk_modulus_GPa": null, "shear_modulus_GPa": null, "young_modulus_GPa": null, "poisson_ratio": null, "elastically_stable": null, "elastic_constants_GPa": null, "density_g_per_cm3": 6.48}, "ground_state": {"method": "r²SCAN", "program": "dft", "energy_above_hull_meV_per_atom": 114, "magnetic_order": "none"}, "notes_on_the_results": {"notes": ["A strain of about 1% moves atoms by up to 0.38 Å, and that cell ends about 4 meV per atom below the relaxed crystal. So the crystal is unstable, or only a small barrier keeps it from a lower structure, and there are no reliable elastic constants. Atoms of the site O3, counting that element's sites in the structure's order, move furthest, one of them roughly along [102], under the strain ε₃ = −1%, ε₆ = +1.5% (x along a and y in the plane of a and b).", "A linear fit to the stresses all the same gives, in GPa, C₁₁ = 156, C₁₂ = 73.9, C₁₃ = 37.2, C₂₂ = 116, C₂₃ = 47.0, C₃₃ = 88.4, C₄₄ = 26.7, C₅₅ = −18.5, C₆₆ = 13.3 (atoms relaxed under strains of about 1%, x along a and y in the plane of a and b). By those the crystal would be mechanically unstable, but such a fit can't show that it is. These numbers may be far off, and don't count as results.", "That fit includes the lower structure's stress, so its numbers aren't this crystal's.", "The remaining notes are on the crystal's structure and ground state.", "Without spin–orbit coupling, a wide gap in r²SCAN of an oxide of Bi is typically within about 10% of the measured edge of absorption."]}, "run_times": {"this_property": ["r²SCAN relaxation in a fixed cell for the elastic constants, 6 runs (20 atoms, 54 k-points): from 33 s (6 steps) to 69 s (10 steps) on 16 vCPUs, summing to 4.6 min."]}}